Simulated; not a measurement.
{"property": "core-level binding energies and their shifts (XPS)", "surface": "hydroxylated wurtzite ZnO(0001), with 5.6 bridging OH per nm²", "species": "What this step leaves on the surface.", "step": "Surface group's replacement, on hydroxylated wurtzite ZnO(0001), with 5.6 bridging OH per nm²: MeSO₃H replaces a surface OH with O₃SMe, releasing H₂O", "equation": "OH* + MeSO₃H → O₃SMe* + H₂O", "notation": "A star marks what is bound to the surface.", "molecules": ["MeSO₃H, methanesulfonic acid", "H₂O, water"], "structure_from": "r²SCAN+rVV10 in our DFT code relaxed it, after a search with a learned potential. In that functional the step's energy is -1.79 eV, where a negative one is downhill. That doesn't show that the step occurs, and the product may have lower forms.", "series": ["Core levels after a step on several surfaces: MeSO₃H replaces a surface OH with O₃SMe, releasing H₂O, changing the surface", "Core levels after a step on hydroxylated wurtzite ZnO(0001), with 5.6 bridging OH per nm²: HY replaces a surface OH with Y, releasing H₂O, changing the molecule HY"], "slab": "The slab was cut from the bulk crystal, with 4 bilayers, of which the lowest 2 are held. It has one OH for every two top Zn, at places that were sought with the learned potential PET-MAD and ranked in r²SCAN+rVV10. Its back has H on half of the O, which fills its bands. Here its cell has 56 O, 48 Zn, 14 H, C and S in all, on 1.08 nm², which makes 0.92 of the added species per nm². The slab is undoped, so the field of the crystal's spontaneous polarisation isn't screened by carriers.", "definition": "A binding energy is the energy that takes one electron out of that atom's core shell, with the other electrons relaxed and the nuclei held, as in the main line of an X-ray photoelectron spectrum (XPS). It counts from the clean face's vacuum level, with the substrate's own lines held where they are on the clean face, as spectra are aligned in practice. A measured spectrum counts from the sample's Fermi level, and so lies several eV lower, so it's the distances between the lines here, the substrate's included, that compare with one. A shift is this line less the other, so that a positive one is a higher binding energy. Its initial-state part is the change in the depth of the shell's Kohn–Sham level without a hole, and its final-state part is the rest, which is negative where the hole is better screened. Satellites, multiplets and vibrations are left out.", "method": "Plane-wave PAW DFT in VASP 6.6.1, in r²SCAN, HSE06 and PBEsol, all on that one structure, with a cutoff of 450 eV, real-space projectors, Gaussian smearing of 0.05 eV, the Γ point, and the Coulomb kernel cut off across the vacuum. The PAW files are O, Zn, H, C and S_GW. Each energy is the difference of two self-consistent total energies, with and without the hole (ΔSCF). The hole is spherical and has no spin, and the rest of the core is frozen. The runs have no spin. The electron leaves the slab. Our own classical correction turns the thin slab, with a hole in every cell, into a thick solid with one hole. It treats the hole as a charge in a layered dielectric (after Komsa and Pasquarello, Phys. Rev. Lett. 110, 095505, 2013), whose permittivity is the slab's own answer to a field in r²SCAN. With a hole the bands' fillings are held, with few or no empty bands, so VASP's warnings of too few bands and of their order are expected. The energy is minimised until a step gains under 3 meV, or for at most 16 steps (twice, if those still gain over 30), in PBEsol from the ground state's orbitals, and then in each other functional from the last one's. That aims at the state which grows out of the ground state, though where the hole pulls an empty level down, electrons can drift into it. Charges are Bader's, from critic2, and count the hole's own. They're only a rough guide to a shift, since a hole makes its atom's basin swell, and the border between two atoms of one element moves easily. So a species' gain of Bader electrons overstates what the hole draws from the slab, most of all where its atom is bonded to the surface. A bond here is a distance within about 0.4 Å of the sum of two covalent radii.", "scale": "The calculation gives only differences, so each functional is made to match one measured line of each element, which no shift depends on: O 1s at 539.9 eV in H2O gas (as given by Ozaki et al., 2016); S 2p3/2 at 170.2 eV in H2S gas (as given by Jolly, 1980); C 1s at 290.84 eV in CH4 gas (as given by Wang and Chong, 2025); Zn 2p3/2 at 1021.8 eV from the Fermi level in zinc (as given by the X-Ray Data Booklet), with HSE06 made to match r²SCAN on ZnMe2 gas instead. ", "known_errors": "Our lab check was on OH, water and small molecules on oxides, half of them on TiO₂. r²SCAN missed 14 measured shifts between two lines of one element in one sample by 0.30 eV on average, or 11% of their mean size (HSE06 by 0.31 eV and PBEsol by 0.29 eV), and by 1.1 at most, and had the right sign in 14 of the 14 of 0.2 eV or more. It missed 4 distances between lines of unlike elements by 0.34 eV on average, or 0.16% (HSE06 by 0.26 eV and PBEsol by 0.53 eV), and by 0.5 at most. That met our own marks. It had no case like this one, with such a species on this sort of substrate, so these values' errors may be larger. The scale of Zn is set in a metallic crystal, and carries over to other materials less well. On such scales r²SCAN's binding energies of gases were off from measurements by -0.1 to +0.1 eV for Sn, -1.2 to -0.3 eV for Ti, -1.1 to -0.3 eV for Cr, +0.3 to +0.4 eV for Fe and +0.2 to +0.9 eV for Co (at most 0.3%), and no other element was tested. A distance between such a line and another element's has that error too, and shifts between like compounds should be surer. On the molecules by which we chose the PAW files, r²SCAN's shifts differed on average from those of all-electron PySCF, whose whole core relaxes, by 0.03 eV for O (2%; 8 molecules; 0.05 eV in the final-state part alone), 0.29 eV for S (6%; 6 molecules; 0.05 eV in the final-state part alone), 0.05 eV for C (1%; 10 molecules; 0.03 eV in the final-state part alone) and 0.14 eV for Zn (6%; 3 molecules; 0.29 eV in the final-state part alone). In tests on a few insulators and semiconductors, a line moved by 0.03 eV on average and 0.16 at most with the holes twice as far apart, at the same coverage (21 holes, in PBEsol); by 0.03 eV on average and 0.10 at most with a thicker slab (9 holes, in PBEsol); by 0.01 eV on average and 0.08 at most with a finer k-mesh (15 holes, in PBEsol); by 0.03 eV on average and 0.13 at most with a cutoff of 600 eV and exact projectors (9 holes, in r²SCAN). Between our thin slabs of one compound, the distance of the substrate's own lines from each other varies by up to about 0.4 eV (0.7 in SrTiO₃). No shift of a surface species from a free molecule was checked against measurements, and such a one also has the error of the face's vacuum level. The lines are for this coverage, and include the field of the species in the other cells. In three PBEsol tests outside metals, a quarter of the coverage moved a line by 0.14 to 0.37 eV, or 14 to 27% of the species' change to the vacuum level. A line also depends on its structure: bonds 0.02 Å shorter moved one molecule's Hf 4f by 0.22 eV.", "substrate": {"about": "Its own lines are of a hole on one atom near the clean slab's middle, which is only 5 Å under its outermost atoms, moved by their initial-state shifts to the mean of that element's atoms there.", "doubt": "This polar slab has a field of its own, which tilted the inner levels by about 0.14 eV a bilayer in a PBEsol test of one ending. That lowers the top's lines against the substrate's own by roughly 0.2 eV, which isn't taken out, and can be most of a shift.", "binding_energy_eV": {"Zn 2p3/2": {"r²SCAN": 1024.07, "HSE06": 1024.06, "PBEsol": 1024.09}, "O 1s": {"r²SCAN": 533.28, "HSE06": 533.11, "PBEsol": 533.52}}, "standard_deviation_of_those_atoms'_levels_in_r²SCAN_eV": {"Zn": 0.13, "O": 0.07}, "electronic_permittivity_in_the_slab's_middle_in_r²SCAN": 4.5, "change_of_the_vacuum_level_from_the_clean_face's_in_r²SCAN_eV": 0.38}, "lines": [{"line": "O 1s", "atom": "O1", "which_is": "O in CH3O3S, bonded to S, and to Zn of the surface", "atoms_like_it_with_itself": 3, "bond_lengths_ang": {"S": [1.47], "surface Zn": [2.15]}, "hydrogen_bonds": ["accepted from O, 2.01 Å from the H"], "height_over_the_clean_face's_outermost_heavy_atom_ang": 0.7, "binding_energy_eV": {"r²SCAN": 536.14, "HSE06": 536.13, "PBEsol": 536.15}, "shifts": [{"from": "the substrate's own line", "eV": {"r²SCAN": 2.86, "HSE06": 3.02, "PBEsol": 2.63}, "initial-state_part_in_r²SCAN_eV": 1.6, "final-state_part_in_r²SCAN_eV": 1.26}, {"from": "free MeSO3H's O bonded to S", "eV": {"r²SCAN": -2.3, "HSE06": -2.31, "PBEsol": -2.37}, "initial-state_part_in_r²SCAN_eV": -0.57, "final-state_part_in_r²SCAN_eV": -1.73}], "in_r²SCAN": {"bader_charge_without_and_with_the_hole_e": [-1.36, -0.78], "species'_gain_of_bader_electrons_with_the_hole": 0.17, "correction_for_the_hole's_images_already_included_eV": 3.17}}, {"line": "S 2p3/2", "atom": "S2", "which_is": "S in CH3O3S, bonded to 3 O and C", "atoms_like_it_with_itself": 1, "bond_lengths_ang": {"O": [1.47, 1.47, 1.47], "C": [1.76]}, "height_over_the_clean_face's_outermost_heavy_atom_ang": 1.1, "binding_energy_eV": {"r²SCAN": 172.52, "HSE06": 172.73, "PBEsol": 172.14}, "shifts": [{"from": "free MeSO3H's S bonded to 3 O and C", "eV": {"r²SCAN": -2.34, "HSE06": -2.35, "PBEsol": -2.41}, "initial-state_part_in_r²SCAN_eV": -0.76, "final-state_part_in_r²SCAN_eV": -1.58}], "in_r²SCAN": {"bader_charge_without_and_with_the_hole_e": [3.22, 2.37], "species'_gain_of_bader_electrons_with_the_hole": 0.17, "correction_for_the_hole's_images_already_included_eV": 3.22}}, {"line": "C 1s", "atom": "C3", "which_is": "C in CH3O3S, bonded to 3 H and S", "atoms_like_it_with_itself": 1, "bond_lengths_ang": {"H": [1.09, 1.09, 1.09], "S": [1.76]}, "height_over_the_clean_face's_outermost_heavy_atom_ang": 2.9, "binding_energy_eV": {"r²SCAN": 290.05, "HSE06": 290.14, "PBEsol": 289.97}, "shifts": [{"from": "free MeSO3H's C bonded to 3 H and S", "eV": {"r²SCAN": -2.09, "HSE06": -2.07, "PBEsol": -2.13}, "initial-state_part_in_r²SCAN_eV": -0.86, "final-state_part_in_r²SCAN_eV": -1.23}], "in_r²SCAN": {"bader_charge_without_and_with_the_hole_e": [-0.18, -1.18], "species'_gain_of_bader_electrons_with_the_hole": 0.15, "correction_for_the_hole's_images_already_included_eV": 3.49}}, {"line": "Zn 2p3/2", "atom": "Zn4", "which_is": "surface Zn bonded to 3 O, and to O of the species", "atoms_like_it_with_itself": 3, "bond_lengths_ang": {"O": [1.93, 1.94, 1.97], "species O": [2.16]}, "height_over_the_clean_face's_outermost_heavy_atom_ang": -1.4, "binding_energy_eV": {"r²SCAN": 1024.74, "HSE06": 1024.8, "PBEsol": 1024.69}, "shifts": [{"from": "the substrate's own line", "eV": {"r²SCAN": 0.67, "HSE06": 0.74, "PBEsol": 0.6}, "initial-state_part_in_r²SCAN_eV": 0.48, "final-state_part_in_r²SCAN_eV": 0.19}], "in_r²SCAN": {"bader_charge_without_and_with_the_hole_e": [1.29, 1.88], "range_of_the_like_atoms'_initial-state_shifts_from_this_one_eV": [-0.15, 0.0], "correction_for_the_hole's_images_already_included_eV": 2.85}}, {"line": "O 1s", "atom": "O5", "which_is": "surface O bonded to H and 2 Zn", "atoms_like_it_with_itself": 2, "bond_lengths_ang": {"H": [0.96], "Zn": [1.99, 2.1]}, "hydrogen_bonds": ["donated to O, 2.01 Å from the H"], "height_over_the_clean_face's_outermost_heavy_atom_ang": 0.2, "binding_energy_eV": {"r²SCAN": 533.86, "HSE06": 533.76, "PBEsol": 533.96}, "shifts": [{"from": "the substrate's own line", "eV": {"r²SCAN": 0.58, "HSE06": 0.65, "PBEsol": 0.43}, "initial-state_part_in_r²SCAN_eV": -0.43, "final-state_part_in_r²SCAN_eV": 1.01}], "in_r²SCAN": {"bader_charge_without_and_with_the_hole_e": [-1.3, -0.8], "correction_for_the_hole's_images_already_included_eV": 3.0}}], "agreement_of_the_functionals": {"shifts_whose_sign_they_agree_on": 6, "shifts_whose_sign_they_disagree_on": 0, "their_mean_span": "0.16 eV, or 9% of the shifts' mean size"}, "clean_face's_top_atoms'_binding_energies_in_r²SCAN_eV": ["O bonded to H and 3 Zn, 0.0 Å deep: 534.63", "Zn bonded to 5 O, 1.1 Å deep: 1024.53", "Zn bonded to 4 O, 1.4 Å deep: 1024.38", "O bonded to 4 Zn, 1.7 Å deep: 533.29", "O bonded to 4 Zn, 2.1 Å deep: 533.06"], "structure": {"about": "In Å, with z along the outward normal. The atoms with lines are numbered, and the rest of the species and the slab's nearest atoms follow.", "cell_ang": [[11.174, 0.0, 0.0], [-5.587, 9.677, 0.0], [0.0, 0.0, 24.0]], "atoms": ["O1 0.00 0.00 0.00", "S2 -0.73 -1.22 0.38", "C3 -0.79 -1.22 2.14", "Zn4 0.14 -2.88 -2.11", "O5 4.29 -7.17 -0.53", "O 0.00 -2.43 0.00", "O -2.13 -1.22 -0.07", "H 0.23 -1.22 2.52", "H -1.32 -2.11 2.46", "H -1.32 -0.32 2.46", "H 4.63 -7.91 -0.03", "O 1.08 -4.53 -2.46", "O -1.71 -2.81 -2.67", "O 1.11 -1.22 -2.55", "Zn 3.00 -7.62 -1.98", "H -0.95 -4.20 -0.03", "Zn 5.49 -5.99 -1.80", "Zn 0.14 0.44 -2.10", "Zn -2.68 -1.22 -2.15", "O 3.80 -6.05 -2.86", "H 4.40 -4.63 0.18", "O 4.51 -4.35 -0.73", "O -1.30 -4.94 -0.53", "Zn 1.08 -4.50 -4.48", "O -1.71 0.38 -2.67", "O 0.16 -2.86 -5.16", "O 1.08 2.09 -2.46", "Zn 1.10 -1.22 -4.56", "Zn -1.75 -2.83 -4.65", "Zn -2.58 -4.49 -1.98", "Zn -0.10 -6.12 -1.80", "Zn 3.00 -4.46 -2.10", "Zn 3.03 -1.22 -2.12", "O -4.56 -1.22 -2.51"]}, "run_times": ["the ground state of a slab in VASP, in PBEsol and then r²SCAN and then HSE06, with its answer to a field (120 atoms): 1,834 s on 16 vCPUs (AMD EPYC).", "a core hole of a slab in VASP, in PBEsol and then r²SCAN and then HSE06, 5 runs (120 atoms): 1,326 to 1,903 s each on 16 vCPUs (AMD EPYC)."]}